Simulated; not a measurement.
{"film": "amorphous In–Ga–Zn oxide (In:Ga:Zn = 5:1:6)", "defect": "one H in an oxygen vacancy", "method": "Plane-wave PAW DFT in VASP 6.6.1, with the potentials In_d, Ga_d_GW, Zn, O and H, at 450 eV, in a periodic amorphous cell of about 72 metal atoms, made self-consistent at the one k-point (¼, ¼, ¼). Each run begins with a rough one in PBEsol, which in a charged cell gives a BRMIX warning, as it starts from neutral atoms. Every run is a single point at a structure that r²SCAN relaxed in our DFT code, in a cell that a learned potential had quenched. A defect's structure is a minimum from a search about one site. It needn't be the lowest there, nor its charge the stable one. The cell has one defect for about 100 O, and a uniform background cancels any charge. Its O are matched to the perfect film's by the least movement, which also names any vacant site, and a distance from the defect is from the nearest of that site and its H. r²SCAN and LAK are meta-GGAs, and HSE06 is a screened hybrid. A shift is a core electron's binding energy, as XPS sees it, less its element's mean in the perfect cell. An initial-state shift has no hole, and is that of the depth of r²SCAN's 1s level, for the metals too. A shift with the hole comes from the cost in total energy of taking an electron from one atom's O 1s, In 3d, Ga 2p or Zn 2p shell and out of the cell, while the valence electrons relax, without spin, and the atoms and the other core electrons are held. That cost less the 1s level's depth is set against its mean over eight O, or two atoms of that metal, drawn at random from the perfect cell, and the difference is added to the initial-state shift. A defect's cell is aligned with the perfect one on the levels of the half of the atoms that lie furthest from the defect. The atoms described are any hydroxyl's O, the nearest metal to any H on metal and, where electrons are trapped, the nearby metal or pair of metals whose spheres gain most s electrons in r²SCAN. Beside an H, those must also match the metals that hold the electrons in our DFT code. If that leaves no O or no metal, the most changed one is added, which is that within 4 Å whose 1s level the defect moves most, up or down. In, Ga and Zn count as bonded to O within 2.65, 2.35 and 2.5 Å, and to H within 2.45, 2.2 and 2.25, and H to O within 1.3.", "film's_making": "The film is modelled by 7 cubic, periodic and stoichiometric cells of 162 atoms, with no surface and no hydrogen of their own. A learned potential cooled each from a melt, at 10 K/ps from 1,900 to 700 K, at no pressure. 1 more of this film's cells was dropped for beginning to crystallise. r²SCAN relaxed the cells to zero pressure, though a cube keeps a shear stress of about 1 GPa, and aged them: it put a vacancy (neutral, and +2) or a proton at each O, or a hydride beside each metal atom, relaxed, undid that and relaxed again, and kept any form that was over 0.04 eV lower with no O–O or metal–metal bond. A wider search can still find lower ones. A sputtered or ALD film isn't made so, and its structure may differ.", "known_errors": "An initial-state shift can have the wrong sign beside a defect: in our first 450 or so defects, r²SCAN's hole added 0.4 to 1.0 eV at a hydroxyl, and took 0.3 to 1.0 eV from a metal with trapped electrons, 0.2 ± 0.1 from a hydride's metal and 0.1 ± 0.2 from an O beside a vacancy. Beside a charged defect that was alone, with no free carriers, the shifts would be roughly 0.2 eV higher for each positive charge and lower for each negative one, which can be 100% of them, and that isn't added. The few drawn atoms leave the zero of the shifts with a hole unsure by about 0.04 eV, or 8% of a shift of 0.5 eV. In five defects' cells, a cutoff of 600 eV or four k-points moved r²SCAN's shifts by at most 0.01 eV, or 2% of their mean size. Between gases, such shifts were within about 5% of those of PySCF with all electrons, though each metal had only two or three gases. No larger cell was tried, and no second code has repeated a film.", "lab_check": "Against hydroxyls' measured O 1s shifts in eight crystalline hydroxides and oxyhydroxides, r²SCAN's were 14% (0.16 eV) off on average, mostly too small, which passes our bar of 25%. LAK's and HSE06's were 12% off. In amorphous InGaZnO₄, ZnGa₂O₄ and ZnAl₂O₄, seven separations of O 1s from a metal's line, less the same in that metal's own oxide, were 92% (0.23 eV) off in r²SCAN, which misses that bar, though the sources themselves scatter by 0.1 to 0.3 eV. The shifts of metal–metal bonds in GaSe and InSe had the right sign and were 33% too small, but are too few for a test. No shift at a vacancy or a hydride was checked.", "series": "XPS shifts: single H atoms in oxygen vacancies in amorphous In–Ga–Zn oxide (In:Ga:Zn = 5:1:6)", "cell": {"name": "cell 7, site 101", "atoms_with_no_defect": "In30 Ga6 Zn36 O90", "side_Å": 12.73, "film's_density_g/cm³": 6.14}, "charge": "−1", "hydrogen_is": "H on metal", "metals_about_the_vacant_site_in_the_perfect_film": "In2Zn2", "atoms_within_4_Å_of_the_defect_or_described_below,_by_their_numbers_in_this_cell,_xyz_in_Å": "the vacant site: 2.57 0.00 -2.10; H 161: 0.00 0.00 0.00; O 152: 2.00 -0.75 -0.87; In 19: 2.14 -1.27 -2.91; In 27: -1.09 -1.30 0.23; Zn 40: 3.11 1.38 -3.12; Zn 45: 1.44 1.11 -0.96; Zn 49: 3.80 -1.02 -0.45; O 126: -0.25 2.03 -1.23; O 103: 1.59 1.84 0.91; Zn 53: -1.79 0.90 -1.68; O 132: 2.91 2.64 -1.50; O 151: -2.81 -0.22 -0.25; Zn 44: -0.17 2.77 0.65; O 76: -1.52 -1.05 2.26; Zn 71: 1.44 -2.57 0.21; O 93: 5.12 0.94 -3.31; O 141: 1.53 -1.61 2.14; In 16: 2.08 0.50 2.43; O 72: -0.90 0.02 -3.15; O 131: -1.70 2.26 1.68; O 84: 3.43 -3.08 -3.00; O 149: -0.46 -3.27 0.45; O 121: 5.56 -1.35 -1.11; O 140: -1.77 -2.33 -1.84; O 97: 0.79 -1.95 -4.43; O 91: 1.07 -3.19 -1.71; O 92: 3.92 -0.12 1.27; O 155: 3.31 2.89 -4.36; O 148: 3.27 -0.88 -5.68; In 25: -1.75 0.78 3.28; O 77: 0.41 0.51 3.79; O 153: 3.41 -2.89 0.37; Zn 46: 3.19 2.84 0.49; Ga 31: 1.40 -0.79 -5.77; In 15: -3.62 1.55 0.64", "about_this_form": ["A wider search in r²SCAN has since found a lower form at this site and charge.", "In r²SCAN this form's highest filled level lies over the conduction edge or within 0.3 eV of it, so in a larger cell the band may take its electrons.", "Its H is bonded as at charge +1, and metals nearby trap the two further electrons. Except in Ga-rich films with no In, such forms nearly always lie over their site's form at +1 in HSE06, even with the Fermi level at the conduction edge."], "atoms": [{"line": "O 1s of atom 84", "is": "the most changed O within 4 Å", "neighbours_(and_how_many_O_each_metal_has)": "Ga at 1.86 Å (4 O), Zn at 2.01 Å (4 O), Zn at 2.04 Å (4 O), In at 2.23 Å (4 O)", "from_the_defect_Å": 3.32, "in_the_perfect_film": "Ga at 1.80 Å (4 O), Zn at 1.94 Å (4 O), Zn at 1.96 Å (4 O)", "moved_from_there_Å": 0.12, "initial-state_shift_in_r²SCAN_eV": 0.17, "of_which_the_change_from_the_perfect_film_eV": 0.81, "shift_with_the_hole_eV": {"r²SCAN": 0.29, "LAK": 0.28, "HSE06": 0.27}}, {"line": "In 3d of atom 27", "is": "the nearest metal to an H on metal", "neighbours": "O at 2.08, 2.08, 2.09 and 2.41 Å; H at 1.71 Å; nearest metal Zn at 2.84 Å", "from_the_defect_Å": 1.71, "in_the_perfect_film": "O at 2.03, 2.03, 2.04, 2.07 and 2.52 Å; nearest metal Zn at 2.92 Å", "moved_from_there_Å": 0.13, "initial-state_shift_in_r²SCAN_eV": -0.34, "of_which_the_change_from_the_perfect_film_eV": -0.04, "shift_with_the_hole_eV": {"r²SCAN": -0.48, "LAK": -0.53, "HSE06": -0.51}}, {"line": "In 3d of atom 19", "is": "a metal with a share of the trapped electrons", "neighbours": "O at 2.11, 2.14, 2.23 and 2.51 Å; nearest metal Zn at 2.83 Å", "from_the_defect_Å": 1.56, "in_the_perfect_film": "O at 2.09, 2.10, 2.14, 2.14 and 2.26 Å; nearest metal Zn at 2.94 Å", "moved_from_there_Å": 1.32, "s_electrons_gained_in_r²SCAN": 0.13, "initial-state_shift_in_r²SCAN_eV": 0.27, "of_which_the_change_from_the_perfect_film_eV": 0.11, "shift_with_the_hole_eV": {"r²SCAN": -0.33, "LAK": -0.36, "HSE06": -0.4}}, {"line": "Zn 2p of atom 40", "is": "a metal with a share of the trapped electrons", "neighbours": "O at 1.96, 2.07 and 2.07 Å; nearest metal Zn at 2.75 Å", "from_the_defect_Å": 1.81, "in_the_perfect_film": "O at 1.93, 1.96, 1.99 and 2.02 Å; nearest metal Zn at 2.87 Å", "moved_from_there_Å": 0.37, "s_electrons_gained_in_r²SCAN": 0.06, "initial-state_shift_in_r²SCAN_eV": 0.51, "of_which_the_change_from_the_perfect_film_eV": 0.57, "shift_with_the_hole_eV": {"r²SCAN": -0.15, "LAK": -0.23, "HSE06": -0.21}}], "other_atoms_within_4_Å": {"columns": "the atom (and its neighbours), its distance from the defect in Å, its initial-state shift in r²SCAN, and the change in that from the perfect film, in eV", "rows": ["O 152 (InZn3, was In2Zn2) 1.55 -0.17 0.18", "Zn 45 (4 O and 1 H, was 5 O) 1.95 0.03 0.41", "Zn 49 (4 O) 2.30 0.27 0.04", "O 126 (Zn4) 2.39 -0.41 -0.03", "O 103 (InZn3) 2.59 -0.33 -0.07", "Zn 53 (4 O) 2.62 -0.16 -0.13", "O 132 (InZn3) 2.74 -0.28 0.17", "O 151 (In2Zn2) 2.83 -0.31 -0.39", "Zn 44 (4 O, was 5 O) 2.85 -0.61 0.07", "O 76 (In3Zn) 2.91 -0.25 -0.22", "Zn 71 (5 O, was 6 O) 2.96 -0.18 0.07", "O 93 (In3Zn) 2.98 0.24 0.06", "O 141 (In3Zn) 3.08 -0.36 0.09", "In 16 (6 O) 3.24 -0.31 -0.10", "O 72 (InGaZn, was In2GaZn) 3.28 -0.38 -0.49", "O 131 (In2Zn2) 3.29 -0.31 0.05", "O 149 (InZn3) 3.33 -0.11 -0.11", "O 121 (In2Zn2) 3.42 0.68 0.27", "O 140 (In2Zn2) 3.46 -0.23 -0.25", "O 97 (In3Ga) 3.51 0.29 -0.23", "O 91 (InGaZn2) 3.54 -0.54 -0.38", "O 92 (In2Zn2) 3.63 -0.17 -0.13", "O 155 (In2Zn2) 3.74 -0.27 0.01", "O 148 (In2Ga) 3.75 0.10 0.04", "In 25 (6 O) 3.80 -0.08 -0.01", "O 77 (In3Zn) 3.84 0.05 -0.03", "O 153 (In2Zn2) 3.89 -0.02 -0.19", "Zn 46 (4 O) 3.90 -0.22 0.09", "Ga 31 (4 O) 3.93 0.40 0.04", "In 15 (6 O) 3.99 -0.14 -0.12"]}, "initial-state_shifts_in_r²SCAN_of_the_cell's_89_O": {"mean_change_from_the_perfect_film_of_the_21_within_4_Å_eV": -0.04, "greatest_eV": {"here": 0.74, "at_the_same_sites_in_the_perfect_film": 0.75}, "number_over_+0.8_eV": {"here": 0, "at_the_same_sites_in_the_perfect_film": 0}}, "rough_addition_to_the_shifts_beside_the_defect_if_it_were_alone,_with_no_background_or_free_carriers,_as_a_point_charge_in_the_film's_calculated_static_permittivity_eV": -0.2, "mean_seconds_for_one_hole_on_16_vCPUs,_with_the_last_two_starting_from_r²SCAN's_orbitals": {"the start in PBEsol": 224, "r²SCAN": 401, "LAK": 576, "HSE06": 2684}, "run_times": ["r²SCAN ground state, with core levels and field gradients, in VASP, 2 runs (162 atoms): 623 to 1,442 s each on 16 vCPUs (AMD EPYC, Intel Xeon).", "single points with a core hole in r²SCAN, then LAK, then HSE06, in VASP, 4 runs (162 atoms): 3,379 to 4,699 s each on 16 vCPUs (AMD EPYC, Intel Xeon).", "LAK ground state, with core levels and field gradients, in VASP (162 atoms): 831 s on 16 vCPUs (AMD EPYC).", "HSE06 ground state, with core levels and field gradients, in VASP (162 atoms): 3,045 s on 16 vCPUs (AMD EPYC)."]}